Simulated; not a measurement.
{"formula": "Tl2PbSnF6", "space_group": "P1", "property": "refractive index and optical absorption", "method": {"name": "r²SCAN by independent particles, moved to HSE06's gap, without excitons, local fields, phonons or spin–orbit coupling", "program": "dft", "known_error": "In our tests on 54 crystals with direct gaps over 1.2 eV, it missed the refractive index measured below the gap by 3% on average, while Abbe numbers were about a quarter too high, and absorption near the edge was often only half the measured."}, "notes": ["Local fields would lower the index and the absorption most for light polarised perpendicular to its layers. In our tests on four layered semiconductors, that index less the one within the layers was 0.2 to 0.6 too high, so a large birefringence may be half the real one, and a small one many times too small or of the wrong sign. If p, d or f levels of Tl and Pb form a band edge, spin–orbit coupling mixes them, which can brighten a weak or forbidden transition, though not one that parity forbids.", "The onsets share the error of HSE06's gap. In our tests on ten halides of Tl or Pb, HSE06 without spin–orbit coupling missed the measured gap by 0.3 eV on average, either way.", "In our tests on five halides of Tl or Pb, HSE06's gap with the coupling was 0.4 to 1.0 eV narrower than the measured one.", "Coordinates of k are in the reciprocal axes of the conventional cell.", "The remaining notes are on the crystal's structure and ground state.", "Without spin–orbit coupling, the gap in r²SCAN of a halide of Tl or Pb is typically about 10% too narrow.", "With spin–orbit coupling a gap in r²SCAN is usually too narrow, so it needn't be nearer the real one than the gap without."], "caution": "Some of these results are doubtful; see the notes after them.", "structure": {"cell": {"a": 6.664, "b": 6.111, "c": 6.646, "alpha": 68.47, "beta": 54.4, "gamma": 69.36}, "sites": [["Tl", "1a", 0, 0, 0], ["Tl", "1a", 0.4923, 0.5064, 0.4988], ["Pb", "1a", 0.254, 0.2554, 0.2567], ["Sn", "1a", 0.769, 0.746, 0.7556], ["F", "1a", 0.1232, 0.8922, 0.5614], ["F", "1a", 0.0594, 0.3869, 0.6338], ["F", "1a", 0.43, 0.6008, 0.1166], ["F", "1a", 0.6282, 0.0553, 0.9231], ["F", "1a", 0.5391, 0.1253, 0.3617], ["F", "1a", 0.8838, 0.6035, 0.0167]], "relaxed_in": "r²SCAN", "starting_structure": "a calculated one from the Alexandria database"}, "values": {"refractive_index_at_long_wavelengths": 1.87, "electronic_permittivity": 3.5, "refractive_index_at_589_nm": 1.93, "refractive_index_at_589_nm_by_polarisation": {"at 56° from a": 1.89, "at 57° from c": 1.93, "at 31° from b": 1.96}, "birefringence_at_long_wavelengths": 0.054, "birefringence_at_589_nm": 0.064, "abbe_number": 21, "onset_of_direct_absorption_at_1_per_μm_eV": 4.22, "onset_above_band_gap_eV": 0.4, "onset_of_direct_absorption_at_10_per_μm_eV": 4.52, "direct_absorption_at_589_nm_per_μm": 0, "efficiency_of_an_ideal_solar_cell_0.5_μm_thick_by_direct_absorption_percent": 0.0}, "ground_state": {"method": "r²SCAN", "program": "dft", "energy_above_hull_meV_per_atom": 25, "magnetic_order": "none"}, "notes_on_the_results": {"notes": ["Every transition is moved up by 0.64 eV, which makes the least direct gap 4.21 eV, as in HSE06. The band gap in HSE06 is 3.82 eV, and without phonons nothing is absorbed between the two.", "The transition across r²SCAN's least direct gap, at the zone-boundary point k = (0.5, 0.5, 0), is weak: its Kane energy 2|p|²/m is 0.50 eV, as a mean over polarisations. The first transition at that point whose mean Kane energy is 1 eV or more lies 0.46 eV higher.", "The polarisations' onsets lie close together: their spread, from where one reaches 1 per μm to where all do, is 0.03 eV.", "Up to 11 eV, the mean ε₂, smoothed by 0.1 eV, has peaks of 2.6 at 4.8 eV, 5.5 at 6.2 eV and 3.7 at 8.1 eV.", "Spin–orbit coupling, which is left out, narrows the least direct gap by 0.15 eV, and may move the onsets by as much."]}, "run_times": {"this_property": ["HSE06 single point with band energies (10 atoms, 3×3×3 k-mesh, bands at 9 k-points): 45 s on 16 vCPUs (Intel Xeon).", "r²SCAN single point with independent-particle optics (10 atoms, 100 k-points, 88 bands, k·p interpolation between the k-points): 2.4 min on 4 vCPUs (Intel Xeon).", "r²SCAN single point with independent-particle optics (10 atoms, 100 k-points, 1 k-point for the optics, 21 empty bands): 64 s on 4 vCPUs (Intel Xeon).", "Together these used 26 vCPU-minutes."]}}